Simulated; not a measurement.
{"formula": "Cd", "space_group": "P6_3/mmc", "property": "relaxed structure and ground state", "method": {"name": "OFR2", "program": "VASP 6.6.1", "in_general": "The crystal is relaxed with density functional theory in VASP, a plane-wave PAW code, using OFR2, a meta-GGA functional that takes the density's Laplacian in place of the orbitals' kinetic energy, with spin. DFT starts from a learned potential's guess (PET-MAD or PET-OMat) where that lies near the starting structure, and from the starting structure too where the guess goes far. A few collinear magnetic orders are tried wherever a moment survives, and the relaxation keeps the starting symmetry unless such an order lowers it. All this is at 0 K, for perfectly ordered crystals, without zero-point energy, spin–orbit coupling, a Hubbard U or long-range dispersion forces. VASP gives the energies, forces and stresses, and our own optimiser moves the atoms and the cell, with the stress corrected for the finite cutoff. In our tests 14 of 17 magnets with up to four atoms gave a result, for 4 to 38 core-hours each, and most larger ones hadn't after three hours on 16 CPUs. Its stress missed its energy's slope by enough to move the volumes of elemental H, Mn and Fe by 4 to 5%, and its forces on Zr were noisy by up to 0.08 eV/Å. Two elements that it doesn't take here converged in it to energies that seem too low by over 0.1 eV per atom, and a compound could do the same."}, "structure": {"cell": {"a": 2.934, "c": 5.713}, "sites": [["Cd", "2c", "1/3", "2/3", 0.25]], "relaxed_in": "OFR2", "starting_structure": "a measured one from the Crystallography Open Database", "before_relaxation": {"space_group": "P6_3/mmc", "cell": {"a": 2.979, "c": 5.618}, "sites": [["Cd", "2c", "1/3", "2/3", 0.25]]}}, "values": {"volume_Å3_per_atom": 21.29, "density_g_per_cm3": 8.77, "formation_energy_eV_per_atom": -0.001, "band_gap_eV": 0.0, "magnetic_order": "none"}, "measured": ["Measured at an unlisted temperature: a = 2.979 Å and c = 5.618 Å (Wyckoff, Crystal Structures, volume 1, 1963; COD 9008490). The relaxed volume is 1.4% smaller."], "notes_on_the_results": {"notes": ["Relaxed Cd: space group P6_3/mmc, 2 atoms in the primitive cell, 21.29 Å³ per atom, 8.77 g/cm³", "Neighbours: Cd has 12 Cd (6 at 2.93 and 6 at 3.32 Å) [anticuboctahedron].", "Formation energy: −0.001 eV per atom, from hcp Cd (space group P6_3/mmc).", "Magnetism: no moments. No lower state came from starting with parallel spins.", "Band gap (OFR2): none, so it is a metal. The density of states at the Fermi level, averaged over about 0.1 eV, is 0.21 per eV per atom."]}, "run_times": {"this_calculation": ["VASP, OFR2 single point, 3 runs (2 atoms, light settings): from 22 s (1,183 k-points) to 84 s (1,183 k-points, spin-polarised) on 4 vCPUs, summing to 2.4 min.", "The learned potential PET-OMat, finite-difference Hessian to precondition DFT's relaxation, 2 runs (2 atoms): 7 to 9 s each on 4 vCPUs (Intel Xeon).", "VASP, OFR2 relaxation (2 atoms, 1,372 k-points, 7 steps): 19 min on 4 vCPUs (AMD EPYC).", "VASP, OFR2 relaxation (2 atoms, 3,240 k-points, 6 steps): 9.7 min on 16 vCPUs (Intel Xeon).", "VASP, OFR2 single point with band energies (2 atoms, 1,183 k-points, bands at 199 k-points): 1.8 min on 4 vCPUs (AMD EPYC).", "Together these used 4.2 vCPU-hours."]}}